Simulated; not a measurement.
{"formula": "BaRh4As2", "space_group": "P4_2/mnm", "property": "optical response and colour of a metal", "method": {"name": "r²SCAN", "program": "dft", "known_error": "In our tests on 21 metals, its reflectance near 633 nm missed the measured one by 4 percentage points in the median, but by 19 to 28 in copper, TiN and AuAl₂, and in an earlier test by 38 in VN."}, "notes": ["The spectrum is that of independent particles, without local fields or spin–orbit coupling. The free electrons' damping isn't calculated, but taken as 0.1 eV. The transitions between bands are smeared by 0.1 eV, and their lifetimes, which would smooth peaks and dips, are left out.", "A reflectance is a flat surface's at normal incidence, and the colour is that of its mirror reflection in daylight. They and ε are means over polarisations. The film is free-standing and has that mean ε, and the sunlight is AM1.5G. The sphere is far smaller than the wavelength, and a value for a range is a mean over photon energy.", "The lowest plasmon is taken as the first energy at which ε₁ rises through zero with an ε₂ under 2, or under 5 if that zero is sharp. The strongest peak of energy loss can lie far higher. Over 8 eV ε₁ often grazes zero, so the plasmon can be many eV wide, and another zero could have counted. Its energy hasn't been tested against measurement."], "values": {"unscreened_plasma_energy_of_free_electrons_eV": 3.58, "least_unscreened_plasma_energy_over_polarisations_eV": 2.54, "polarisation_of_plasmon_and_onset": "along c", "lowest_plasmon_eV": 16.18, "interband_onset_eV": null, "reflectance_percent": {"450 nm": 54, "550 nm": 62, "633 nm": 63, "650 nm": 63}, "permittivity_at_633_nm": {"ε1": -6.9, "ε2": 24}, "interband_ε2": {"0.5 eV": 44, "0.75 eV": 39, "1 eV": 37, "1.25 eV": 36, "1.5 eV": 36, "2 eV": 23, "3 eV": 10, "5 eV": 6.8}, "plasmonic_quality_−ε1/ε2_at_633_nm": 0.29, "colour_CIELAB": {"L*": 83, "a*": -2, "b*": 7, "C*": 7}, "sunlight_absorbed_by_an_opaque_piece_percent": 39, "daylight_through_a_10_nm_film_percent": 22, "width_of_hyperbolic_range_eV": 0.0, "absorption_of_a_small_sphere_in_water_um2_per_um3": {"400 to 700 nm": 18, "700 to 1350 nm": 3.7}, "mean_interband_ε2_from_800_to_2500_nm": 38}, "structure": {"cell": {"a": 8, "c": 3.826}, "sites": [["Ba", "2a", 0, 0, 0], ["Rh", "8i", 0.1568, 0.5787, 0], ["As", "4f", 0.2711, 0.2711, 0]], "relaxed_in": "r²SCAN", "starting_structure": "a guess, made by putting other elements into a known structure and scaling its cell"}, "ground_state": {"method": "r²SCAN", "program": "dft", "energy_above_hull_meV_per_atom": 115, "magnetic_order": "none"}, "notes_on_the_results": {"notes": ["The free electrons' plasma energy is 3.58 eV (2.5 across c and 5.0 along c). The plasmon is given for light polarised along c, where the crystal conducts best. That polarisation's ε₁ first rises through zero at 3.98 eV, but with an ε₂ of 6.9 that is too damped to count as a plasmon. The lowest zero that is sharp, or has little loss, is the plasmon at 16.18 eV.", "For light polarised along c, the ε₂ of the transitions between bands is already over 1 at 0.3 eV, the lowest energy that is looked at, so no onset is given. A clear window, in which it stays under 1 just above the plasmon, is looked for only where the plasmon lies under 5 eV.", "At 633 nm, depending on the polarisation, it reflects 62% across c and 65% along c, a contrast of 3 points.", "The absorption of a small sphere of it in water has no strong, clear peak between 0.5 and 5 eV, but rises to 55 μm² per μm³ by 5 eV. The sphere's plasmon needs ε₁ near −3.5 and a small ε₂.", "From 6.38 eV to 8 eV, the highest that is looked at, ε₁ is negative for one polarisation and positive for another, and that is the widest of several such stretches. But to count as hyperbolic it has to be larger in size than ε₂ in both, and no such range is 0.05 eV wide. Within that stretch it comes nearest at 7.84 eV, where ε is 0.66 + 5.2i across c and −0.81 + 5.0i along c."]}, "run_times": {"this_property": ["r²SCAN single point with independent-particle optics (14 atoms, 252 k-points, 63-point k-mesh for the optics, 235 bands, k·p interpolation between the k-points): 88 s on 4 vCPUs (AMD EPYC)."]}}